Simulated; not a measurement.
{"formula": "Ir2ZnSi", "space_group": "P4/mmm", "property": "optical response and colour of a metal", "method": {"name": "r²SCAN", "program": "dft", "known_error": "In our tests on 21 metals, its reflectance near 633 nm missed the measured one by 4 percentage points in the median, but by 19 to 28 in copper, TiN and AuAl₂, and in an earlier test by 38 in VN."}, "notes": ["The spectrum is that of independent particles, without local fields or spin–orbit coupling. The free electrons' damping isn't calculated, but taken as 0.1 eV. The transitions between bands are smeared by 0.1 eV, and their lifetimes, which would smooth peaks and dips, are left out.", "A reflectance is a flat surface's at normal incidence, and the colour is that of its mirror reflection in daylight. They and ε are means over polarisations. The film is free-standing and has that mean ε, and the sunlight is AM1.5G. The sphere is far smaller than the wavelength, and a value for a range is a mean over photon energy.", "The lowest plasmon is taken as the first energy at which ε₁ rises through zero with an ε₂ under 2, or under 5 if that zero is sharp. The strongest peak of energy loss can lie far higher. Over 8 eV ε₁ often grazes zero, so the plasmon can be many eV wide, and another zero could have counted. Its energy hasn't been tested against measurement."], "caution": "The crystal's structure or ground state is in some doubt; see the notes after the results.", "values": {"unscreened_plasma_energy_of_free_electrons_eV": 6.12, "least_unscreened_plasma_energy_over_polarisations_eV": 5.87, "polarisation_of_plasmon_and_onset": "along c", "lowest_plasmon_eV": 20.88, "interband_onset_eV": null, "reflectance_percent": {"450 nm": 42, "550 nm": 47, "633 nm": 46, "650 nm": 46}, "permittivity_at_633_nm": {"ε1": 1.7, "ε2": 13}, "interband_ε2": {"0.5 eV": 36, "0.75 eV": 26, "1 eV": 19, "1.25 eV": 15, "1.5 eV": 13, "2 eV": 13, "3 eV": 12, "5 eV": 7.3}, "colour_CIELAB": {"L*": 74, "a*": -2, "b*": 4, "C*": 4}, "sunlight_absorbed_by_an_opaque_piece_percent": 43, "daylight_through_a_10_nm_film_percent": 33, "width_of_hyperbolic_range_eV": 0.0, "absorption_of_a_small_sphere_in_water_um2_per_um3": {"400 to 700 nm": 16, "700 to 1350 nm": 7.9}, "mean_interband_ε2_from_800_to_2500_nm": 21}, "structure": {"cell": {"a": 2.863, "c": 6.51}, "sites": [["Ir", "2g", 0, 0, 0.2788], ["Zn", "1c", 0.5, 0.5, 0], ["Si", "1d", 0.5, 0.5, 0.5]], "relaxed_in": "r²SCAN", "starting_structure": "a calculated one from the Alexandria database"}, "ground_state": {"method": "r²SCAN", "program": "dft", "energy_above_hull_meV_per_atom": 45, "magnetic_order": "none"}, "notes_on_the_results": {"notes": ["The free electrons' plasma energy is 6.12 eV (5.9 across c and 6.6 along c). The plasmon is given for light polarised along c, where the crystal conducts best. That polarisation's ε₁ first rises through zero at 3.02 eV, but with an ε₂ of 9.2 that is too damped to count as a plasmon. The lowest zero that is sharp, or has little loss, is the plasmon at 20.88 eV.", "Up to 8 eV, the mean ε₂ of the transitions between bands has a local peak of 35 at 0.5 eV. For light polarised along c, the ε₂ of the transitions between bands is already over 1 at 0.3 eV, the lowest energy that is looked at, so no onset is given. A clear window, in which it stays under 1 just above the plasmon, is looked for only where the plasmon lies under 5 eV.", "At 633 nm, by axis, ε is 4.9 + 12i across c and −4.8 + 15i along c. Depending on the polarisation, it reflects 40% across c and 56% along c, a contrast of 16 points.", "The absorption of a small sphere of it in water has no strong, clear peak between 0.5 and 5 eV, but rises to 51 μm² per μm³ by 5 eV. The sphere's plasmon needs ε₁ near −3.5 and a small ε₂.", "From 1.53 eV to 3.01 eV, ε₁ is negative for one polarisation and positive for another, and that is the widest of several such stretches. But to count as hyperbolic it has to be larger in size than ε₂ in both, and no such range is 0.05 eV wide. Within that stretch it comes nearest at 2.48 eV, where ε is 5.7 + 13i across c and −5.0 + 11i along c.", "The remaining notes are on the crystal's structure and ground state.", "Learned potentials relaxed some other structures of this formula and put them higher, and DFT didn't calculate them, so one may still be lower."]}, "run_times": {"this_property": ["r²SCAN single point with independent-particle optics (4 atoms, 1,152 k-points, 54 bands, k·p interpolation between the k-points): 42 s on 4 vCPUs (AMD EPYC)."]}}